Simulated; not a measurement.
{"formula": "Cd2Re2O7", "space_group": "Fd-3m", "property": "sound speeds, the Debye temperature, and rough estimates of the thermal conductivity", "method": {"name": "Christoffel's equation for sound, starting from the crystal as relaxed in r²SCAN+rVV10", "program": "dft", "run_in": "r²SCAN+rVV10", "by_quantity": ["Debye temperature, longitudinal speed of sound, transverse speed of sound: r²SCAN+rVV10, from the elastic constants"], "in_general": "The elastic constants, from strained cells in the ground state's own method, give the speeds and the Debye temperature. Cahill's model gives the conductivity of a glass, and Slack's formula a rough one for the crystal, with no scattering calculated and the anharmonicity guessed from Poisson's ratio. In our test on 51 measured crystals, with r²SCAN's elastic constants, Slack's was typically off by a factor of 2.6, either way. The ground state's own program gives the stresses. Our own scripts fit the elastic constants to them, and apply the published formulas.", "caveats": ["The ground state's runs didn't search the filling of the open d or f shell, so a state of lower energy, perhaps with a gap, may have been missed."]}, "values": {"longitudinal_sound_speed_of_a_polycrystal_in_km/s": 5.85, "shear_sound_speed_of_a_polycrystal_in_km/s": 3.18, "Debye_mean_of_the_sound_speeds_in_km/s": 3.54, "highest_sound_speed_in_any_direction_in_km/s": 5.96, "lowest_sound_speed_in_any_direction_in_km/s": 2.96, "acoustic_impedance_of_a_polycrystal_in_MRayl": 51.9, "Debye_temperature_from_the_elastic_constants_in_K": 460, "least_lattice_thermal_conductivity_at_300_K_by_Cahill's_model_in_W/(m_K)": 1.11, "lattice_thermal_conductivity_at_300_K_by_Slack's_formula_in_W/(m_K)": null}, "structure": {"origin_choice": 2, "cell": {"a": 10.199}, "sites": [["Cd", "16c", 0, 0, 0], ["Re", "16d", 0.5, 0.5, 0.5], ["O", "8a", 0.125, 0.125, 0.125], ["O", "48f", 0.4309, 0.125, 0.125]], "relaxed_in": "r²SCAN+rVV10", "starting_structure": "a measured one from the Crystallography Open Database"}, "notes_on_the_results": {"notes": ["Sound, from the elastic constants by the DFT code's r²SCAN+rVV10: in a polycrystal 5.85 km/s lengthwise and 3.18 in shear, from a bulk modulus of 184 GPa, a shear modulus of 89.7 GPa and a density of 8.88 g/cm³. Its acoustic impedance is 51.9 MRayl.", "The three waves' speeds in km/s are 5.69, 3.33 and 3.33 along a. Over all directions they range from 2.96 to 5.96.", "Debye temperature: 460 K, from a mean speed of 3.54 km/s, which is over the single crystal's directions and weights the slowest waves most.", "Cahill's model gives 1.11 W/(m K) at 300 K for the conductivity that its lattice would have as a glass, which is roughly the least that it could have.", "In r²SCAN+rVV10 it is a metal, whose electrons carry and scatter heat, so Slack's estimate is left out."]}, "run_times": {"this_calculation": ["r²SCAN+rVV10 relaxation in a fixed cell for the elastic constants, 5 runs (44 atoms, 7×7×7 k-mesh, spin-polarised): from 7.1 min (5 steps) to 45 min (9 steps) on 16 vCPUs (AMD EPYC), summing to 2.7 h."]}}